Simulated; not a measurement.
{"formula": "HfNb5C4", "space_group": "C2/m", "property": "plasma frequency and Fermi velocity", "method": {"name": "r²SCAN", "program": "The DFT code and BoltzTraP2 26.3.1", "known_error": "In our tests on 28 metals, its plasma frequencies missed the measured ones by 13% in the median and were mostly too high, most of all in the magnets Fe and FeSn, at 1.7 and 2.6 times the measured."}, "notes": ["BoltzTraP2 interpolated the bands from 1171 irreducible k-points. The sums over the Fermi surface are at 300 K, without spin–orbit coupling. The plasma frequency is Drude's, unscreened. All electrons are taken to have one mean free path λ, which isn't calculated. Correlations that make electrons heavier are left out."], "values": {"plasma_frequency_eV": 3.01, "rms_fermi_velocity_1e5_m_per_s": 3.58, "resistivity_times_mean_free_path_1e-16_ohm_m2": 21.7, "lowest_plasma_frequency_eV": 2.22, "highest_plasma_frequency_eV": 3.48, "resistivity_times_mean_free_path_along_best_axis_1e-16_ohm_m2": 16.8, "resistivity_times_mean_free_path_along_worst_axis_1e-16_ohm_m2": 32.6}, "structure": {"cell": {"a": 13.793, "b": 3.156, "c": 6.337, "beta": 104.3}, "sites": [["Hf", "2a", 0, 0, 0], ["Nb", "2c", 0, 0, 0.5], ["Nb", "4i", 0.332, 0, 0.6741], ["Nb", "4i", 0.3348, 0, 0.1543], ["C", "4i", 0.1693, 0, 0.088], ["C", "4i", 0.4956, 0, 0.7403]], "relaxed_in": "r²SCAN", "starting_structure": "a calculated one from the Alexandria database"}, "ground_state": {"method": "r²SCAN", "program": "dft", "energy_above_hull_meV_per_atom": 70, "magnetic_order": "none"}, "notes_on_the_results": {"notes": ["The plasma frequency is 3.48 eV along b, 3.18 at 7° from c and 2.22 at 7° from the normal to the bc plane, with a root mean square of 3.01. On their own k-mesh, these sums have 0.36 states per eV and atom at the Fermi level.", "The resistivity times λ is 16.8 × 10⁻¹⁶ Ω m² along b, 20.7 at 3° from the normal to the ab plane and 32.6 at 3° from a, with a harmonic mean of 21.7."]}, "run_times": {"this_property": ["r²SCAN single point with band energies, 5 runs (10 atoms, 405 k-points): from 11 s (bands at 320 k-points) to 21 s (bands at 1,171 k-points) on 16 vCPUs (AMD EPYC), summing to 80 s.", "BoltzTraP2, band interpolation and Boltzmann transport, 3 runs (10 atoms, 5 bands): from 3 s (168 irreducible k-points) to 6 s (1,171 irreducible k-points) on 4 vCPUs (Intel Xeon), summing to 12 s.", "Together these used 22 vCPU-minutes."]}}